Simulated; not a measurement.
{"formula": "YVO4", "space_group": "I4_1/amd", "property": "point defect", "of": {"defect": "N on O's site"}, "method": {"name": "HSE06 supercell at one k-point, with the atoms relaxed from where r²SCAN left them after a search in PBEsol, and corrected for its size, with r²SCAN's changes of energy in a larger supercell of 96 atoms", "program": "VASP 6.6.1, with our DFT code for the band gap and the permittivities, and pydefect 0.10.1 for the correction", "known_error": "Only two deep acceptors' levels were checked, which were 0.06 and 0.13 eV deeper than measured; those tests had no larger supercell and no relaxation in the hybrid."}, "notes": ["Charges from +3 to −1 were calculated, in a supercell of 48 atoms whose images lie 9.5 Å apart. There, at one mean-value k-point, away from Γ, VASP relaxed 29 defect structures with PBEsol, and then, with r²SCAN, the best at each charge that the defect held. A relaxation stops, often at its first step in the second functional, once it is predicted to gain under 4 meV more in the first or 8 meV in the second, and that gain is counted. One that runs out of steps may have up to 50 meV left. The size correction (after Kumagai and Oba) uses a static permittivity of 9.3 to 14.9 by axis.", "Only the nearest neighbours are listed, so longer bonds may be left out.", "In such a compound of V, HSE06's gap may be too wide as well as too narrow, and the levels' depths err with it.", "The remaining notes are on the crystal's structure and ground state.", "In our tests on thirteen oxides of pentavalent V, the gap in r²SCAN was from 13% narrower than the measured one to 30% wider, and more often wider."], "caution": "Some of these results are doubtful; see the notes after them.", "values": {"host_band_gap_eV": 4.57, "stable_charges": null, "transition_levels": [{"charges": "+3/+2", "above_valence_band_eV": 0.69, "below_conduction_band_eV": 3.88}, {"charges": "+2/0", "above_valence_band_eV": null, "below_conduction_band_eV": null}, {"charges": "0/-1", "above_valence_band_eV": 2.25, "below_conduction_band_eV": 2.33}], "capture_of_a_carrier": {"charge_before": 0, "captures": "electron", "zero_phonon_line_eV": 2.33, "relaxation_energy_eV": 1.06, "mean_phonon_energy_meV": 80, "huang_rhys_factor": 13.2, "classical_barrier_to_nonradiative_capture_eV": 0.38, "emission_peak_if_radiative_eV": 1.26, "emission_width_at_300_K_eV": 0.72}}, "structure": {"origin_choice": 2, "cell": {"a": 7.129, "c": 6.284}, "sites": [["Y", "4a", 0, 0.75, 0.125], ["V", "4b", 0, 0.25, 0.375], ["O", "16h", 0, 0.066, 0.2014]], "relaxed_in": "r²SCAN", "starting_structure": "a measured one from the Crystallography Open Database"}, "ground_state": {"method": "r²SCAN", "program": "our DFT code", "energy_above_hull_meV_per_atom": 0, "magnetic_order": "none"}, "notes_on_the_results": {"notes": ["VASP then relaxed the perfect cell and five of the defect's structures in HSE06, on the same lattice. The perfect cell's atoms moved by up to 0.01 Å, which gained 0.08 eV, and the defect's structures were given the same moves beforehand. The valence-band top is the perfect cell's highest level, moved by r²SCAN's step from its k-point to the true top. The gap of 4.57 eV is HSE06's by our DFT code on r²SCAN's structure, plus the 0.08 eV by which relaxing widened it at the cell's k-point.", "At a charge of +1 it was run only without spin, between two states that have spin. So a lower state there may have been missed, and the level that skips it isn't settled.", "With r²SCAN, VASP also relaxed the states that are stable or nearly so in a larger supercell, of 96 atoms whose images lie 11.9 Å apart, and corrected them likewise. That changed their energies by −0.70 eV at +3, −0.44 eV at +2, −0.12 eV at +1, 0.00 eV at 0 and −0.05 eV at −1. HSE06 wasn't run in that cell, and its energies at those charges are given the same changes. A still larger cell might move a level by up to as much again, either way.", "As the Fermi level rises through the gap, the defect's charge seems to go from +3 to +2, then 0, then −1. (+3/+2) lies 0.69 eV above the valence-band top and 3.88 eV below the conduction-band bottom. (+2/0) isn't settled, and came out 1.88 eV above the valence-band top and 2.69 eV below the conduction-band bottom. It takes more than one electron at once, but there the charge +1 lies 0.04 eV higher, so near that a negative U isn't shown. (0/−1) lies 2.25 eV above the valence-band top and 2.33 eV below the conduction-band bottom.", "Counting from the valence-band top, the study from r²SCAN's energies, in HSE06's gap of 4.49 eV on r²SCAN's structure, has (+3/+2) at 0.70 eV; (+2/0) at 1.72 eV; (0/−1) at 2.27 eV.", "At a charge of −1, it has 1 V at 1.66 Å and 2 Y at 2.30 to 2.41 Å, where O had 1 V at 1.70 Å and 2 Y at 2.31 to 2.43 Å. At a charge of 0, with one unpaired electron and 69% of the atoms' spin on one N, it has 1 V at 1.77 Å and 2 Y at 2.38 to 2.52 Å, where O had 1 V at 1.70 Å and 2 Y at 2.31 to 2.43 Å. At a charge of +2, with one unpaired electron and 54% of the atoms' spin on one N, it has 1 O at 1.31 Å and 1 V at 1.89 Å, where O had 1 V at 1.70 Å and 2 Y at 2.31 to 2.43 Å (of which 2 Y are now 2.83 to 3.21 Å away), and lies 1.1 Å off the site, and one O atom has moved 1.0 Å towards the defect's site. At a charge of +3, it has 1 O at 1.22 Å, where O had 1 V at 1.70 Å and 2 Y at 2.31 to 2.43 Å (of which 2 Y are now 3.07 to 3.17 Å away and 1 V is now 1.95 Å away), and lies 1.2 Å off the site, and one V atom has moved 1.0 Å away from the defect's site.", "At a charge of +1 it can rearrange, but the best such structure that was found misses being stable by 0.04 eV where it comes nearest: it has 1 O at 1.44 Å, 1 V at 1.83 Å and 2 Y at 2.48 Å, where O had 1 V at 1.70 Å and 2 Y at 2.31 to 2.43 Å, and lies 0.7 Å off the site, and one O atom has moved 1.0 Å towards the defect's site.", "The defect's own relaxation in HSE06 gained 0.04 eV at +3, 0.02 eV at +2, 0.01 eV at +1, 0.01 eV at 0 and 0.01 eV at −1.", "At a charge of 0 the defect can capture an electron from the conduction-band bottom, which frees 2.33 eV. The atoms then move, by 1.9 amu^½ Å in mass-weighted distance, and give 1.06 eV to phonons, so the emission peaks at 1.26 eV. Of that relaxation, 0.36 eV is the correction for the cell's size, mostly for the ions' polarisation beyond it. The motion and its forces are only those within the cell. By the forces that set off that motion, the phonons' mean energy is 80 meV, and so the Huang–Rhys factor is 13. That makes the band 0.69 eV wide at half its height in the cold, and 0.72 eV at 300 K. The two states' parabolas cross 0.38 eV up, which is the classical barrier to capture without light. Any error in HSE06's gap passes into these energies. Stiff modes rule the phonons' mean energy, so the Huang–Rhys factor is a lower bound. In our one test, HSE06 put the emission of C in GaN 0.6 eV too low.", "The remaining notes are on the crystal's structure and ground state.", "Only estimates put some other structures of this formula higher, so one may still be lower. They rest on stored DFT results in our DFT code's r²SCAN and our DFT code's r²SCAN+rVV10, shifted by a fit to the scale of our DFT code's r²SCAN. Only the shift depends on structures that a learned potential relaxed."]}, "run_times": {"this_property": ["Our DFT code, r²SCAN single point (12 atoms, 4×4×4 k-mesh): 3 s on 4 vCPUs (Intel Xeon 6975P-C).", "Our DFT code, HSE06 single point with band energies (12 atoms, 32 k-points, bands at 1 k-point): 10 s on 16 vCPUs (AMD EPYC 9R45).", "Our DFT code, r²SCAN single point with band energies (12 atoms, 5×5×5 k-mesh, bands at 4 k-points): 7 s on 4 vCPUs (Intel Xeon 6975P-C).", "Our DFT code, r²SCAN DFPT Γ-point phonons, permittivity and Born charges with their ground state (12 atoms, 4×4×4 k-mesh, further k-points of its own for the field's response): 44 s on 4 vCPUs (Intel Xeon).", "pydefect, finite-size charge corrections, 39 runs: 2 to 4 s each on 4 vCPUs, summing to 1.8 min.", "Its runs, timed or not, include those on the perfect crystal, and the semilocal search for the defect's structures."]}}